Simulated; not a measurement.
{"formula": "Y2BiF11", "space_group": "Ibam", "property": "band gap under pressure", "method": {"name": "r²SCAN, from cells of slightly less and more volume with the shape and atoms relaxed, at 0 K", "program": "dft", "known_error": "In our tests of r²SCAN on nine mostly stiff crystals without moments, the gap's dE/d ln V was on average 1.0 eV from the measured one and its dE/dP 7 meV per GPa, though a soft crystal's error per GPa can be many times that."}, "notes": ["The slopes leave out spin–orbit coupling, which can change them.", "The remaining notes are on the crystal's structure and ground state.", "The gap of a halide in r²SCAN is typically 25 to 35% too narrow, by our tests."], "caution": "Some of these results are doubtful; see the notes after them.", "structure": {"cell": {"a": 7.938, "b": 10.213, "c": 10.694}, "sites": [["Y", "8j", 0.1362, 0.3182, 0], ["Bi", "4a", 0, 0, 0.25], ["F", "4d", 0.5, 0, 0], ["F", "8j", 0.1291, 0.7209, 0], ["F", "16k", 0.0919, 0.1637, 0.1504], ["F", "16k", 0.2049, 0.064, 0.3585]], "relaxed_in": "r²SCAN", "starting_structure": "a calculated one from the Alexandria database"}, "values": {"gap_slope_with_pressure_meV_per_GPa": 33.5, "gap_slope_with_log_volume_eV": -2.7, "least_direct_gap_slope_with_log_volume_eV": -2.67, "hydrostatic_bulk_modulus_GPa": 80.5}, "ground_state": {"method": "r²SCAN", "program": "dft", "energy_above_hull_meV_per_atom": 73, "band_gap_eV": 1.95, "band_gap_with_spin_orbit_eV": 1.99, "magnetic_order": "none"}, "notes_on_the_results": {"notes": ["With 2% less and more volume (steps of 0.02 in ln V), and the shape and atoms relaxed, the pressure changes by +1.67 and −1.55 GPa, which is a bulk modulus of 80.5 GPa. Each 1% of volume changes a by 0.23%, b by 0.14% and c by 0.62%.", "The r²SCAN gap changes by +58 meV when squeezed and by −50 meV when stretched, so dE/d ln V is −2.70 eV and dE/dP is 33.5 meV per GPa.", "The least direct gap changes by +57 meV when squeezed and by −49 meV when stretched, so its dE/d ln V is −2.67 eV and its dE/dP is 33.2 meV per GPa.", "A small strain leads to a lower energy, so the structure may be unstable, and these results are for it with its symmetry kept."]}, "run_times": {"this_property": ["r²SCAN relaxation in a fixed cell, 6 runs (28 atoms, 96 k-points): from 22 s (5 steps) to 74 s (6 steps) on 16 vCPUs, summing to 3.7 min.", "r²SCAN single point with band energies, 3 runs (28 atoms, 3×3×3 k-mesh, bands at 42 k-points): 5 to 15 s each on 16 vCPUs, summing to 29 s.", "Together these used 67 vCPU-minutes."]}}